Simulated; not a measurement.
{"formula": "SnGeO4", "space_group": "I4_1md", "property": "pair of antisites", "of": {"defect": "Ge and Sn on each other's sites", "charge": 0}, "method": {"name": "r²SCAN supercell, relaxed in a fixed cell", "program": "dft", "known_error": "It wasn't checked against measurement; in our tests larger cells changed it by up to 0.52 eV, and may change it by more where the two atoms aren't neighbours or leave their sites."}, "notes": ["Two nearby atoms of unlike elements, from among Ge and Sn, were exchanged in a supercell of 96 atoms that repeats every 11.0 Å, and all atoms were relaxed in the fixed cell.", "Only the neutral defect was calculated, though in a crystal with a gap a charged one may cost less.", "The values leave out spin–orbit coupling.", "The remaining notes are on the crystal's structure and ground state.", "The gap of an oxide of Zn, Cd, In or tetravalent Sn in r²SCAN is often half the real one."], "caution": "Some of these results are doubtful; see the notes after them.", "values": {"energy_to_exchange_two_nearby_atoms_eV": -0.2}, "structure": {"cell": {"a": 6.506, "c": 6.074}, "sites": [["Sn", "4a", 0, 0, 0], ["Ge", "4a", 0, 0, 0.497], ["O", "8b", 0, 0.1902, 0.2671], ["O", "8b", 0, 0.1944, 0.7327]], "relaxed_in": "r²SCAN", "starting_structure": "a calculated one from the Alexandria database"}, "ground_state": {"method": "r²SCAN", "program": "dft", "energy_above_hull_meV_per_atom": 50, "magnetic_order": "none"}, "notes_on_the_results": {"notes": ["The cheapest pair is Ge–Sn (3.02 Å), whose exchange takes −0.20 eV. Since that is below zero, the crystal is lower with some atoms exchanged than in this order.", "The mean distance to the atoms that were nearest to each site goes from 1.92 to 2.05 Å with Sn on Ge's site (6 O) and from 2.04 to 1.91 Å with Ge on Sn's site (6 O).", "The crystal's gap in r²SCAN is 1.92 eV, and the swap leaves no level deep in it, and no free electrons or holes.", "A learned potential (PET-OMat) gave DFT its first guesses, and found no other low minimum by pushing the atoms around this pair, leaving aside any in which it goes back. Also relaxed: Ge–Sn (3.06 Å), at the same energy."]}, "run_times": {"this_property": ["The learned potential PET-OMat, relaxations of a supercell with an antisite pair (96 atoms, 2 defect positions): 48 s on 16 vCPUs (Intel Xeon).", "r²SCAN relaxation in a fixed cell, 3 runs (96 atoms, 2×2×2 k-mesh): from 15 s (4 steps) to 31 s (5 steps) on 16 vCPUs, summing to 66 s.", "r²SCAN single point, 6 runs (96 atoms): from 40 s (2×2×2 k-mesh, spin-polarised) to 55 s (3×3×3 k-mesh) on 16 vCPUs (Intel Xeon), summing to 4.8 min.", "r²SCAN single point, 2 runs (12 atoms): 8 s (4×4×4 k-mesh) and 13 s (6×6×6 k-mesh) on 4 vCPUs.", "Together these used 1.8 vCPU-hours.", "Its runs, timed or not, include those on the perfect crystal."]}}